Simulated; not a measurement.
{"material": "GaN/In₀.₁₂₅Al₀.₆₈₇₅Ga₀.₁₈₇₅N on GaN(0001)", "family": "junctions of wurtzite nitrides and oxides", "design": {"substrate": "GaN", "face": "0001", "first": "GaN", "second": "In0.125Al0.6875Ga0.1875N"}, "junction": "GaN/In₀.₁₂₅Al₀.₆₈₇₅Ga₀.₁₈₇₅N on GaN(0001)", "substrate": "GaN", "face": "0001", "method": "VASP 6.6.1, with our DFT code for larger cells. Each layer is strained to the substrate's lattice and relaxed in r²SCAN+rVV10. Its band edges are HSE06's, plus the shift that spin–orbit coupling gives the valence edge in r²SCAN. A superlattice of the two, relaxed in r²SCAN, lines them up. An alloy's conduction edge is the centre of its lowest unfolded valley. For the second layer, our DFT code then relaxed the small cell and several random ones of 256 atoms in r²SCAN+rVV10, under the same strain, and calculated their levels in HSE06. The random cells' mean edges take the place of the small cell's. They are lined up with that cell by the mean potential at their atoms. The two programs' energies are matched at the small cell's highest filled and lowest empty levels, and our DFT code's unfolded weights are scaled to match VASP's in the small cell. The superlattice, the spin–orbit shift and the structures that are shown are the small cell's.", "check_against_measurements": {"summary": "Against ten measured wurtzite junctions, all with GaN or ZnO as one side, changes in the barrier for holes were worse than predicting none. That comes from ScAlN on GaN, which missed a second-hand value (Jin et al., 2020, as quoted by Lonergan et al., 2026) by 0.79 eV. Our DFT code gives the same barrier within 0.01, and the cause is unchecked. Scandium was left out of these rules after that was seen. The other nine missed by 0.07 on average, where their measured barriers average only 0.11 and none is over 0.25, so they miss the bar too. Of four barriers for electrons, two came out at about half the measured value, and one at over twice it. Larger barriers are unchecked, and the gaps weren't scored.", "properties": {"barrier for electrons": {"bar": "missed, with only four measured junctions against the six needed, which were 0.18 eV off on barriers that average 0.33", "least_change_taken_as_resolved": "0.35 eV"}, "barrier for holes": {"bar": "missed, with an error in a change of 0.25 eV, or 0.09 without one junction with scandium, where predicting no change has 0.17 and the bar is half of that", "least_change_taken_as_resolved": "0.35 eV"}}, "failed": {"barrier for holes, counting one junction with scandium, which was then left out of the family": "an error in a change of 0.25 eV, against a bar of 0.09 and 0.17 for predicting no change"}}, "limits": "The atoms are at rest and the interfaces abrupt. Each layer is taken as coherent and uniform, whether or not it could be grown so. This method's gaps are mostly too small, by up to about 0.3 eV in cubic III–V compounds, 0.5 in cubic II–VI ones and 0.9 in ZnO, so it can close a narrow gap that is really open. On this polar face the layers' polarisation gives them fields. The barriers are the steps at the interfaces, without those. In the second layer, the small cell lines indium up in a chain, which tends to lift and split its top valence levels. That is why the edges are from larger cells. The splitting and the structures that are shown, the superlattice's too, have the chain, and aren't the random alloy's. The random cells' standard errors are only from the scatter between them, and their edges aren't known to have converged with their size. The line-up is the mean over two cuts of the alloy's cell, of which the first is shown. The check against measurements was made without the larger cells, so it doesn't test that step.", "definition": "A barrier is the step in energy that a carrier meets in passing from the first layer into the second, as the mean of the superlattice's two interfaces. For electrons it is the second layer's conduction edge less the first's, and for holes the first layer's valence edge less the second's.", "barriers_eV": {"HSE06": {"electrons": 0.371, "holes": 0.381}, "HSE06 with spin–orbit coupling": {"electrons": 0.371, "holes": 0.385}}, "alignment_as_calculated": "of type I, with both carriers in the first layer", "fields_along_0001_in_the_superlattices_layers_MV_per_cm": [-1.5, 1.8], "first_layer": {"material": "GaN", "cell": "four atoms", "unstrained_a_by_Vegards_law_A": 3.182, "mean_strain_in_plane_percent": 0.0, "strain_along_growth_axis_percent": -0.0, "mean_tensile_stress_in_plane_GPa": 0.0, "mean_bond_lengths_A": {"Ga–N": 1.947}, "band_gap_eV": {"HSE06": 3.224, "HSE06 with spin–orbit coupling": 3.223}, "HSE06_valleys_above_conduction_edge_eV": {"Γ": [-0.0], "U": [2.18, 2.18, 2.18], "K": [3.11], "M": [3.15, 3.15, 3.15]}, "r2SCAN_splitting_of_top_two_valence_bands_eV": 0.004, "structure_before_relaxing": {"cell_A": [[3.182, 0.0, 0.0], [-1.591, 2.756, 0.0], [0.0, 0.0, 5.181]], "symbols": ["Ga", "N", "Ga", "N"], "positions_A": [[0.0, 1.837, 1.295], [0.0, 1.837, 3.238], [1.591, 0.919, 3.886], [1.591, 0.919, 0.648]]}, "structure_after_relaxing": {"cell_A": [[3.182, 0.0, 0.0], [-1.591, 2.756, 0.0], [0.0, 0.0, 5.181]], "symbols": ["Ga", "N", "Ga", "N"], "positions_A": [[0.0, 1.837, 1.291], [0.0, 1.837, 3.243], [1.591, 0.919, 3.881], [1.591, 0.919, 0.652]]}}, "second_layer": {"material": "In0.125Al0.6875Ga0.1875N", "cell": "one special quasirandom structure of 32 atoms, and 6 random cells of 256 for its edges", "unstrained_a_by_Vegards_law_A": 3.172, "mean_strain_in_plane_percent": 0.32, "strain_along_growth_axis_percent": 0.25, "mean_tensile_stress_in_plane_GPa": 2.0, "mean_bond_lengths_A": {"Al–N": 1.908, "Ga–N": 1.961, "In–N": 2.094}, "band_gap_eV": {"HSE06": 3.977, "HSE06 with spin–orbit coupling": 3.979}, "standard_errors_of_the_random_cells_mean_eV": {"valence_edge": 0.009, "conduction_edge": 0.004, "gap": 0.013}, "small_cells_HSE06_valleys_above_its_own_conduction_edge_eV": {"Γ": [0.0], "U": [1.69, 1.65, 1.66], "K": [2.2], "M": [2.49, 2.47, 2.49]}, "small_cells_r2SCAN_splitting_of_top_two_valence_bands_by_strain_and_its_low_symmetry_eV": 0.222, "small_cells_own_highest_level_above_the_valence_edge_eV": 0.353, "structure_before_relaxing": {"cell_A": [[6.364, 0.0, 0.0], [-3.182, 5.511, 0.0], [0.0, 0.0, 10.187]], "symbols": ["In", "N", "Al", "N", "Al", "N", "Al", "N", "In", "N", "Al", "N", "Ga", "N", "Al", "N", "Ga", "N", "Al", "N", "Al", "N", "Al", "N", "Al", "N", "Ga", "N", "Al", "N", "Al", "N"], "positions_A": [[0.0, 1.837, 1.273], [0.0, 1.837, 3.183], [1.591, 0.919, 3.82], [1.591, 0.919, 0.637], [0.0, 1.837, 6.367], [0.0, 1.837, 8.277], [1.591, 0.919, 8.913], [1.591, 0.919, 5.73], [-1.591, 4.593, 1.273], [-1.591, 4.593, 3.183], [0.0, 3.674, 3.82], [0.0, 3.674, 0.637], [-1.591, 4.593, 6.367], [-1.591, 4.593, 8.277], [0.0, 3.674, 8.913], [0.0, 3.674, 5.73], [3.182, 1.837, 1.273], [3.182, 1.837, 3.183], [4.773, 0.919, 3.82], [4.773, 0.919, 0.637], [3.182, 1.837, 6.367], [3.182, 1.837, 8.277], [4.773, 0.919, 8.913], [4.773, 0.919, 5.73], [1.591, 4.593, 1.273], [1.591, 4.593, 3.183], [3.182, 3.674, 3.82], [3.182, 3.674, 0.637], [1.591, 4.593, 6.367], [1.591, 4.593, 8.277], [3.182, 3.674, 8.913], [3.182, 3.674, 5.73]]}, "structure_after_relaxing": {"cell_A": [[6.364, 0.0, 0.0], [-3.182, 5.511, 0.0], [0.0, 0.0, 10.232]], "symbols": ["In", "N", "Al", "N", "Al", "N", "Al", "N", "In", "N", "Al", "N", "Ga", "N", "Al", "N", "Ga", "N", "Al", "N", "Al", "N", "Al", "N", "Al", "N", "Ga", "N", "Al", "N", "Al", "N"], "positions_A": [[-0.001, 1.838, 1.291], [0.001, 1.837, 3.435], [1.603, 0.93, 3.933], [1.687, 0.982, 0.462], [-0.007, 1.835, 6.381], [-0.013, 1.833, 8.291], [1.604, 0.934, 8.842], [1.602, 0.965, 5.821], [-1.585, 4.595, 1.275], [-1.553, 4.617, 3.419], [0.02, 3.683, 3.919], [0.133, 3.743, 0.487], [-1.592, 4.589, 6.397], [-1.599, 4.585, 8.359], [0.022, 3.678, 8.858], [0.048, 3.661, 5.808], [3.181, 1.83, 1.239], [3.178, 1.791, 3.243], [4.759, 0.904, 3.88], [4.687, 0.826, 0.549], [3.192, 1.836, 6.398], [3.197, 1.844, 8.283], [4.76, 0.908, 8.88], [4.763, 0.909, 5.787], [1.579, 4.591, 1.227], [1.547, 4.614, 3.181], [3.156, 3.668, 3.87], [3.055, 3.643, 0.566], [1.593, 4.6, 6.4], [1.6, 4.6, 8.278], [3.159, 3.664, 8.892], [3.137, 3.651, 5.823]]}}, "superlattice_before_relaxing": {"cell_A": [[6.364, 0.0, 0.0], [-3.182, 5.511, 0.0], [0.0, 0.0, 30.89]], "symbols": ["Ga", "N", "Ga", "N", "Ga", "N", "Ga", "N", "Ga", "N", "Ga", "N", "Ga", "N", "Ga", "N", "Ga", "N", "Ga", "N", "Ga", "N", "Ga", "N", "Ga", "N", "Ga", "N", "Ga", "N", "Ga", "N", "Ga", "N", "Ga", "N", "Ga", "N", "Ga", "N", "Ga", "N", "Ga", "N", "Ga", "N", "Ga", "N", "In", "N", "Al", "N", "Al", "N", "Al", "N", "In", "N", "Al", "N", "Ga", "N", "Al", "N", "Ga", "N", "Al", "N", "Al", "N", "Al", "N", "Al", "N", "Ga", "N", "Al", "N", "Al", "N", "In", "N", "Al", "N", "In", "N", "Al", "N", "Ga", "N", "Al", "N", "Al", "N", "Ga", "N"], "positions_A": [[0.0, 1.837, 1.291], [-0.0, 1.837, 3.243], [1.591, 0.919, 3.881], [1.591, 0.919, 0.652], [0.0, 1.837, 6.471], [-0.0, 1.837, 8.423], [1.591, 0.919, 9.062], [1.591, 0.919, 5.833], [0.0, 1.837, 11.652], [-0.0, 1.837, 13.604], [1.591, 0.919, 14.243], [1.591, 0.919, 11.014], [-1.591, 4.593, 1.291], [-1.591, 4.593, 3.243], [-0.0, 3.674, 3.881], [0.0, 3.674, 0.652], [-1.591, 4.593, 6.471], [-1.591, 4.593, 8.423], [-0.0, 3.674, 9.062], [0.0, 3.674, 5.833], [-1.591, 4.593, 11.652], [-1.591, 4.593, 13.604], [-0.0, 3.674, 14.243], [0.0, 3.674, 11.014], [3.182, 1.837, 1.291], [3.182, 1.837, 3.243], [4.773, 0.919, 3.881], [4.773, 0.919, 0.652], [3.182, 1.837, 6.471], [3.182, 1.837, 8.423], [4.773, 0.919, 9.062], [4.773, 0.919, 5.833], [3.182, 1.837, 11.652], [3.182, 1.837, 13.604], [4.773, 0.919, 14.243], [4.773, 0.919, 11.014], [1.591, 4.593, 1.291], [1.591, 4.593, 3.243], [3.182, 3.674, 3.881], [3.182, 3.674, 0.652], [1.591, 4.593, 6.471], [1.591, 4.593, 8.423], [3.182, 3.674, 9.062], [3.182, 3.674, 5.833], [1.591, 4.593, 11.652], [1.591, 4.593, 13.604], [3.182, 3.674, 14.243], [3.182, 3.674, 11.014], [-0.001, 1.838, 16.834], [0.001, 1.837, 18.978], [1.603, 0.93, 19.476], [1.687, 0.982, 16.005], [-0.007, 1.835, 21.924], [-0.013, 1.833, 23.834], [1.604, 0.934, 24.385], [1.602, 0.965, 21.363], [-1.585, 4.595, 16.818], [-1.553, 4.617, 18.961], [0.02, 3.683, 19.462], [0.133, 3.743, 16.03], [-1.592, 4.589, 21.94], [-1.599, 4.585, 23.901], [0.022, 3.678, 24.4], [0.048, 3.661, 21.351], [3.181, 1.83, 16.782], [3.178, 1.791, 18.786], [4.759, 0.904, 19.422], [4.687, 0.826, 16.092], [3.192, 1.836, 21.941], [3.197, 1.844, 23.825], [4.76, 0.908, 24.422], [4.763, 0.909, 21.33], [1.579, 4.591, 16.77], [1.547, 4.614, 18.724], [3.156, 3.668, 19.413], [3.055, 3.643, 16.109], [1.593, 4.6, 21.943], [1.6, 4.6, 23.821], [3.159, 3.664, 24.434], [3.137, 3.651, 21.365], [-0.001, 1.838, 27.066], [0.001, 1.837, 29.21], [1.603, 0.93, 29.708], [1.687, 0.982, 26.236], [-1.585, 4.595, 27.05], [-1.553, 4.617, 29.193], [0.02, 3.683, 29.693], [0.133, 3.743, 26.261], [3.181, 1.83, 27.013], [3.178, 1.791, 29.017], [4.759, 0.904, 29.654], [4.687, 0.826, 26.323], [1.579, 4.591, 27.002], [1.547, 4.614, 28.956], [3.156, 3.668, 29.645], [3.055, 3.643, 26.341]]}, "superlattice_after_relaxing": {"cell_A": [[6.364, 0.0, 0.0], [-3.182, 5.511, 0.0], [0.0, 0.0, 30.89]], "symbols": ["Ga", "N", "Ga", "N", "Ga", "N", "Ga", "N", "Ga", "N", "Ga", "N", "Ga", "N", "Ga", "N", "Ga", "N", "Ga", "N", "Ga", "N", "Ga", "N", "Ga", "N", "Ga", "N", "Ga", "N", "Ga", "N", "Ga", "N", "Ga", "N", "Ga", "N", "Ga", "N", "Ga", "N", "Ga", "N", "Ga", "N", "Ga", "N", "In", "N", "Al", "N", "Al", "N", "Al", "N", "In", "N", "Al", "N", "Ga", "N", "Al", "N", "Ga", "N", "Al", "N", "Al", "N", "Al", "N", "Al", "N", "Ga", "N", "Al", "N", "Al", "N", "In", "N", "Al", "N", "In", "N", "Al", "N", "Ga", "N", "Al", "N", "Al", "N", "Ga", "N"], "positions_A": [[-0.003, 1.838, 1.278], [-0.002, 1.837, 3.233], [1.589, 0.919, 3.867], [1.604, 0.928, 0.667], [0.003, 1.838, 6.454], [0.002, 1.837, 8.402], [1.59, 0.917, 9.04], [1.59, 0.919, 5.817], [-0.009, 1.833, 11.621], [-0.013, 1.832, 13.576], [1.604, 0.926, 14.16], [1.588, 0.915, 10.992], [-1.583, 4.597, 1.287], [-1.589, 4.594, 3.238], [-0.001, 3.673, 3.871], [0.017, 3.684, 0.66], [-1.589, 4.594, 6.451], [-1.59, 4.594, 8.4], [-0.002, 3.673, 9.036], [-0.001, 3.673, 5.819], [-1.598, 4.586, 11.624], [-1.603, 4.582, 13.58], [0.016, 3.682, 14.175], [-0.004, 3.672, 10.987], [3.189, 1.834, 1.31], [3.187, 1.837, 3.252], [4.777, 0.922, 3.883], [4.764, 0.911, 0.632], [3.18, 1.836, 6.451], [3.179, 1.835, 8.4], [4.773, 0.918, 9.024], [4.775, 0.92, 5.828], [3.187, 1.84, 11.602], [3.193, 1.843, 13.546], [4.756, 0.903, 14.207], [4.773, 0.918, 10.97], [1.591, 4.601, 1.317], [1.592, 4.597, 3.257], [3.186, 3.676, 3.875], [3.174, 3.674, 0.689], [1.59, 4.591, 6.451], [1.588, 4.591, 8.399], [3.183, 3.674, 9.024], [3.183, 3.674, 5.823], [1.594, 4.593, 11.597], [1.598, 4.595, 13.537], [3.16, 3.665, 14.213], [3.183, 3.673, 10.97], [-0.0, 1.839, 16.877], [-0.001, 1.836, 19.016], [1.6, 0.928, 19.515], [1.689, 0.977, 16.067], [-0.009, 1.834, 21.95], [-0.014, 1.833, 23.848], [1.604, 0.935, 24.395], [1.6, 0.965, 21.392], [-1.586, 4.593, 16.873], [-1.555, 4.615, 19.006], [0.018, 3.681, 19.502], [0.133, 3.748, 16.093], [-1.593, 4.588, 21.97], [-1.599, 4.584, 23.919], [0.023, 3.679, 24.412], [0.047, 3.66, 21.38], [3.18, 1.829, 16.835], [3.176, 1.789, 18.828], [4.758, 0.904, 19.46], [4.684, 0.822, 16.164], [3.191, 1.835, 21.966], [3.198, 1.844, 23.839], [4.76, 0.907, 24.435], [4.762, 0.909, 21.356], [1.579, 4.591, 16.829], [1.544, 4.613, 18.769], [3.155, 3.666, 19.454], [3.052, 3.642, 16.178], [1.592, 4.6, 21.967], [1.6, 4.601, 23.835], [3.157, 3.664, 24.447], [3.136, 3.65, 21.395], [0.001, 1.839, 27.06], [0.003, 1.84, 29.193], [1.605, 0.929, 29.684], [1.69, 0.984, 26.236], [-1.584, 4.596, 27.041], [-1.552, 4.619, 29.17], [0.02, 3.687, 29.673], [0.137, 3.745, 26.262], [3.182, 1.833, 27.013], [3.18, 1.796, 29.006], [4.761, 0.907, 29.631], [4.687, 0.826, 26.326], [1.581, 4.592, 27.004], [1.55, 4.616, 28.946], [3.161, 3.672, 29.635], [3.053, 3.643, 26.341]]}, "run_times": ["r²SCAN+rVV10 relaxation of the 32-atom cell in our DFT code (32 atoms): 14 s on 16 vCPUs (Intel Xeon).", "HSE06 levels of the 32-atom cell in our DFT code (32 atoms): 23 s on 16 vCPUs (Intel Xeon).", "r²SCAN+rVV10 relaxation of a random cell of 256 atoms in our DFT code, 6 runs (256 atoms): 110 to 309 s each on 32 vCPUs (AMD EPYC, Intel Xeon).", "HSE06 levels of a random cell of 256 atoms in our DFT code, 6 runs (256 atoms): 81 to 204 s each on 32 vCPUs (AMD EPYC, Intel Xeon)."]}